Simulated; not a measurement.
{"formula": "Cu3(AsF6)F6", "space_group": "Im-3m", "property": "orbital make-up of the electronic states", "method": {"name": "r²SCAN, with Löwdin's projections of the states", "program": "our DFT code", "known_error": "In our tests on 61 crystals, our DFT code and VASP agreed within 0.05 eV on a centre and 1 point on a share nine times in ten, but another choice of orbitals often changes a share by 10 to 60% of itself, and typically moves a centre by 0.1 eV, or by 0.3 for an early metal's d and 0.7 for a metal's p."}, "notes": ["Our DFT code projects the states on free atoms' orbitals, made orthogonal by Löwdin's method, and our own script averages over energy, so counts and shares are approximate.", "A shell's centre is the mean energy of the middle 80% of its filled states, over all its element's atoms, and its marks are the means around their 10% and 90% points. Its count includes its share of the bonds, so a formally empty shell has one too.", "What a shell has below the lowest energy that is counted, as in the 2s bands of N, O and F, is left out, so its count can be short.", "Energies are from the Fermi level, and states are counted down to −12 eV, or −17 for As 4s. A shell may have gaps between its marks, so its centre is a mean and needn't be a level. Weight in a distant band can pull a mark far out, and the centre too.", "Densities of states are of both spins, and are converged to about 5%, except beside narrow peaks and in dips. Those at the Fermi level are averaged over about 0.1 eV, so beside a steep edge they take in its tail.", "The rest of the states lies in shells that aren't named, such as most elements' outer s, or in no orbital, as between the atoms. Most metals' empty p shells aren't projected on, so their neighbours' counts and shares take in part of that weight.", "The remaining notes are on the crystal's structure and ground state.", "Without a U, r²SCAN can turn an insulating oxide or halide with moments into a metal.", "r²SCAN can give a metal moments that are too large, or that the real one lacks, and can choose the wrong order."], "values": {"filled_shells": {"Cu 3d": {"electrons_per_atom": 8.9, "centre_eV": -2.62, "lower_mark_eV": -5.3, "upper_mark_eV": -1.0}, "As 4s": {"electrons_per_atom": 0.6, "centre_eV": -11.87, "lower_mark_eV": -11.9, "upper_mark_eV": -7.8}, "As 4p": {"electrons_per_atom": 0.9, "centre_eV": -8.08, "lower_mark_eV": -8.4, "upper_mark_eV": -5.0}, "F 2p": {"electrons_per_atom": 5.6, "centre_eV": -3.91, "lower_mark_eV": -6.9, "upper_mark_eV": -1.5}}, "states_at_the_fermi_level_per_eV_per_atom": 0.4, "mean_states_per_eV_per_atom_in_ranges_from_the_fermi_level": {"−1.5 to 0 eV": 0.63, "−0.3 to 0 eV": 0.24, "0 to 0.3 eV": 0.21, "0 to 1.5 eV": 0.13}, "shares_at_the_fermi_level_percent": {"Cu 3d": 75, "F 2p": 20, "As 4p": 1, "the rest": 5}, "states_at_the_fermi_level_per_eV_per_atom_of_its_element": {"Cu 3d": 1.58, "As 4s": 0.002, "As 4p": 0.034, "F 2p": 0.1}}, "structure": {"cell": {"a": 7.601}, "sites": [["Cu", "6b", 0, 0.5, 0.5], ["As", "2a", 0, 0, 0], ["F", "12d", 0.25, 0, 0.5], ["F", "12e", 0.2275, 0, 0]], "relaxed_in": "r²SCAN", "starting_structure": "a calculated one from the Materials Project"}, "ground_state": {"method": "r²SCAN", "program": "our DFT code", "energy_above_hull_meV_per_atom": 53, "magnetic_order": "antiferromagnetic"}, "notes_on_the_results": {"notes": ["Within 1.5 eV of the Fermi level the density of states, per eV and atom and averaged over about 0.1 eV, is highest (2.25) at −1.20 eV. It stays above half of that from −1.38 to −1.02 eV. Unaveraged, it is under 0.002, as in a gap or a very light band, from about +0.23 to +1.13 eV.", "The remaining notes are on the crystal's structure and ground state.", "The ground state's Fermi level lies about 0.2 eV below a gap of about 0.9 eV, with 2 holes between them for every 32 atoms."]}, "run_times": {"this_property": ["Our DFT code, r²SCAN single point with density of states (32 atoms, 5×5×5 k-mesh, 9×9×9 k-mesh for the density of states, spin-polarised): 34 s on 16 vCPUs (AMD EPYC)."]}}